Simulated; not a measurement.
{"formula": "Rb8Au2O3", "space_group": "C2/m", "property": "Mössbauer parameters", "of": {"nucleus": "197Au"}, "method": {"name": "r²SCAN+rVV10", "program": "dft", "known_error": "Those of linear gold(I) were 11 to 38% too small, and those of square-planar gold(III) up to 1.9 mm/s off, most of all where the measured one is near zero."}, "notes": ["Spin–orbit coupling is left out, which can move the gradients at and beside Au. In our tests it moved some heavy elements' by next to nothing, and Bi's in Bi₂Se₃ by over half.", "The line was fitted to shifts from −1.47 to +2.45 mm/s, so one outside that range may be further off."], "caution": "The crystal's structure or ground state is in some doubt; see the notes after the results.", "values": {"sites": {"Au": {"isomer_shift_mm_per_s": null, "quadrupole_splitting_mm_per_s": 0.29, "Vzz_1e21_V_per_m2": 2.61, "asymmetry": 0.48, "Vzz_axis": "at 60° to its shortest bond (to Rb)"}}}, "structure": {"cell": {"a": 16.044, "b": 8.379, "c": 7.141, "beta": 108.56}, "sites": [["Rb", "4i", 0.0922, 0, 0.3997], ["Rb", "4i", 0.3878, 0, 0.4978], ["Rb", "8j", 0.0948, 0.2184, 0.8847], ["Au", "4i", 0.2718, 0, 0.8329], ["O", "2a", 0, 0, 0], ["O", "4h", 0, 0.259, 0.5]], "relaxed_in": "r²SCAN+rVV10", "starting_structure": "a calculated one from the Alexandria database"}, "ground_state": {"method": "r²SCAN+rVV10", "program": "dft", "energy_above_hull_meV_per_atom": 51, "magnetic_order": "none"}, "notes_on_the_results": {"notes": ["The parameters are for atoms at rest. Velocities are for the γ ray of 77.3 keV. The splitting has the sign of eQVzz, for the ground level's tabulated quadrupole moment Q of +547 mb (Stone, IAEA, INDC(NDS)-0833, 2021).", "At Au the isomer shift comes out as +8.24 mm/s.", "By Löwdin's projections in the DFT code, Au's d orbitals hold 9.96 electrons, and dxy + dx²−y² − (dxz + dyz)/2 − dz² is 0.00, with z along the axis of Vzz. These counts move charge from anions to cations, so they compare only between sites with like neighbours, and to about 0.03 electron. A positive imbalance makes Vzz more positive, but uneven p orbitals, which aren't counted, often outweigh it.", "The isomer shift is against a source in Pt, from the density at the nucleus by a straight line that is fitted to the measured shifts of 12 sites. It misses those by nearly a fifth of their range, so the shift isn't given as a value.", "The remaining notes are on the crystal's structure and ground state.", "In our tests on compounds of Rh, Ir, Pd, Pt or Au with oxygen or a halogen, so narrow a gap in r²SCAN+rVV10 was typically 45 to 65% narrower than HSE06's, which may itself be too wide."]}, "run_times": {"this_property": ["r²SCAN+rVV10 single point with electric field gradients (13 atoms, 100 k-points): 44 s on 4 vCPUs (Intel Xeon).", "r²SCAN+rVV10 single point (13 atoms, 100 k-points): 21 s on 16 vCPUs (Intel Xeon).", "Together these used 8.5 vCPU-minutes."]}}